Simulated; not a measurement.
{"formula": "Mg3HgS4", "space_group": "Pmn2_1", "property": "band gap", "method": {"name": "HSE06, without phonons or spin–orbit coupling, but for the values that name the coupling", "program": "dft", "known_error": "In our tests on 150 semiconductors to which it gave 1 to 4 eV, HSE06 missed the measured gap by 0.3 eV on average, and was up to about 1 eV too narrow in ionic ones."}, "notes": ["The change that spin–orbit coupling makes to the gap is from HSE06 made self-consistent with it."], "values": {"band_gap_eV": 3.22, "gap_type": "direct", "valence_top_at": "Γ", "conduction_bottom_at": "Γ", "least_direct_gap_eV": 3.22, "band_gap_with_spin_orbit_eV": 3.21, "least_direct_gap_with_spin_orbit_eV": 3.21}, "structure": {"cell": {"a": 8.114, "b": 7.025, "c": 6.585}, "sites": [["Mg", "2a", 0, 0.1684, 0], ["Mg", "4b", 0.2501, 0.6662, 0.0005], ["Hg", "2a", 0, 0.8333, 0.4975], ["S", "2a", 0, 0.1791, 0.6277], ["S", "2a", 0, 0.8351, 0.1064], ["S", "4b", 0.2413, 0.3389, 0.1282]], "relaxed_in": "r²SCAN", "starting_structure": "a calculated one from the Alexandria database"}, "ground_state": {"method": "r²SCAN", "program": "dft", "energy_above_hull_meV_per_atom": 29, "band_gap_eV": 2.67, "band_gap_with_spin_orbit_eV": 2.66, "magnetic_order": "none"}, "run_times": {"this_property": ["HSE06 single point, 2 runs (16 atoms): 11 s (12 k-points) and 22 s (36 k-points) on 16 vCPUs (AMD EPYC).", "HSE06+SOC single point (16 atoms, 12 k-points): 39 s on 16 vCPUs (AMD EPYC).", "Together these used 19 vCPU-minutes."]}}